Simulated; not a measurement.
{"formula": "HfC", "space_group": "Fm-3m", "property": "the elastic constants, and the bulk, shear and Young's moduli", "method": {"name": "small strains, starting from the crystal as relaxed in LAK", "program": "VASP 6.6.1", "run_in": "LAK", "as_run": ["VASP strained the relaxed crystal, in LAK."], "in_general": "The cell is strained slightly along each independent direction, its atoms are relaxed, and the elastic constants are read from the stresses, in the ground state's own method and magnetic order. The moduli are Hill's means for a dense polycrystal at 0 K. They say how a perfect crystal gives at first, and nothing of when it yields or breaks. Our DFT code, VASP or ABINIT gives the forces and stresses, and our own scripts fit the constants to them. Outside our DFT code they also relax the atoms, and they correct VASP's stress for its cutoff."}, "notes": ["VASP strained the relaxed crystal, in LAK."], "values": {"bulk_modulus_in_GPa": 249, "shear_modulus_in_GPa": 198, "Young's_modulus_in_GPa": 470}, "structure": {"cell": {"a": 4.671}, "sites": [["Hf", "4a", 0, 0, 0], ["C", "4b", 0.5, 0.5, 0.5]], "relaxed_in": "LAK", "starting_structure": "a calculated one from the Materials Project"}, "notes_on_the_results": {"notes": ["Elastic constants in GPa (atoms relaxed under strains of about 2%): C₁₁ = 532, C₁₂ = 107, C₄₄ = 189.", "A polycrystal, by Hill's mean: bulk modulus 249 GPa, shear modulus 198 GPa, Young's modulus 470 GPa, Poisson's ratio 0.19."]}, "run_times": {"this_calculation": ["The learned potential PET-OMat, finite-difference Hessian to precondition DFT's relaxation, 2 runs (2 atoms): 1 s each on 4 vCPUs (AMD EPYC).", "VASP, LAK relaxation in a fixed cell for the elastic constants, 2 runs (2 atoms, 25×25×25 k-mesh, 1 step): 2.2 to 2.6 min each on 16 vCPUs.", "Together these used 78 vCPU-minutes."]}}